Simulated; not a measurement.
{"formula": "CsTl2NpI8", "space_group": "P-1", "property": "orbital make-up of the electronic states", "method": {"name": "r²SCAN+U (U = 1 eV on Np), with Löwdin's projections of the states", "program": "dft", "known_error": "We haven't tested it with a U on an f shell, and without a U another choice of orbitals often changes a share by 10 to 60% of itself, and typically moves a centre by 0.1 eV, or by 0.3 for an early metal's d and 0.7 for a metal's p."}, "notes": ["The DFT code projects the states on free atoms' orbitals, made orthogonal by Löwdin's method, and our own script averages over energy, so counts and shares are approximate.", "A shell's centre is the mean energy of the middle 80% of its filled states, over all its element's atoms, and its marks are the means around their 10% and 90% points. Its count includes its share of the bonds, so a formally empty shell has one too.", "Energies are from the Fermi level, and states are counted down to −12 eV, or −17 for Cs 5p, Tl 6s, Tl 6p, Np 6d and I 5p. A shell may have gaps between its marks, so its centre is a mean and needn't be a level. Weight in a distant band can pull a mark far out, and the centre too.", "The U lowers the filled states of the shell that it acts on and raises the empty ones, so these figures depend on its size.", "In reality the 5f states of Np are much changed by spin–orbit coupling and by correlation, which are left out, so their figures are only a rough guide.", "Densities of states are of both spins, and are converged to about 5%, except beside narrow peaks and in dips. Those at the Fermi level are averaged over about 0.1 eV, so beside a steep edge they take in its tail.", "The empty d shell of Cs isn't projected on, though those of Ca, Sr and Ba are. So the other atoms' figures take in part of that weight, and can read up to about a fifth higher than they would beside one of those three.", "The rest of the states lies in shells that aren't named, such as most elements' outer s, or in no orbital, as between the atoms. Most metals' empty p shells aren't projected on, so their neighbours' counts and shares take in part of that weight.", "The d shell of Np is wide enough to take in part of the neighbours' states, so its weight in the filled states and at the Fermi level can be too high.", "These states are calculated without spin–orbit coupling, which would split Cs 5p, I 5p and Tl 6p.", "The remaining notes are on the crystal's structure and ground state.", "The ground state's moments on neptunium are the spins alone, without the orbital moments that spin–orbit coupling brings. The real moments on neptunium, and their order, may be quite different, or they may vanish.", "r²SCAN+U can choose the wrong magnetic order, or give one to a crystal that really has none."], "caution": "The crystal's structure or ground state is in some doubt; see the notes after the results.", "values": {"filled_shells": {"Cs 5p": {"electrons_per_atom": 6.0, "centre_eV": -8.46, "lower_mark_eV": -8.5, "upper_mark_eV": -8.4}, "Tl 6s": {"electrons_per_atom": 2.0, "centre_eV": -4.81, "lower_mark_eV": -5.6, "upper_mark_eV": -1.6}, "Tl 6p": {"electrons_per_atom": 0.9, "centre_eV": null, "lower_mark_eV": null, "upper_mark_eV": -1.6}, "Np 6d": {"electrons_per_atom": 2.3, "centre_eV": null, "lower_mark_eV": null, "upper_mark_eV": -2.1}, "Np 5f": {"electrons_per_atom": 3.9, "centre_eV": -2.41, "lower_mark_eV": -2.9, "upper_mark_eV": -1.5}, "I 5p": {"electrons_per_atom": 5.2, "centre_eV": -2.19, "lower_mark_eV": -3.5, "upper_mark_eV": -1.2}}, "states_at_the_fermi_level_per_eV_per_atom": 0.051, "mean_states_per_eV_per_atom_in_ranges_from_the_fermi_level": {"−1.5 to 0 eV": 0.58, "−0.3 to 0 eV": 0.051, "0 to 0.3 eV": 0.11, "0 to 1.5 eV": 0.34}, "shares_at_the_fermi_level_percent": {"I 5p": 81, "Np 5f": 14, "Tl 6p": 1, "the rest": 3}, "states_at_the_fermi_level_per_eV_per_atom_of_its_element": {"Tl 6s": 0.001, "Tl 6p": 0.004, "Np 6d": 0.001, "Np 5f": 0.084, "I 5p": 0.062}}, "structure": {"cell": {"a": 6.707, "b": 8.263, "c": 10.244, "alpha": 88.48, "beta": 71.88, "gamma": 86.08}, "sites": [["Cs", "1a", 0, 0, 0], ["Tl", "2i", 0.3881, 0.5414, 0.311], ["Np", "1f", 0.5, 0, 0.5], ["I", "2i", 0.1755, 0.2707, 0.6144], ["I", "2i", 0.1996, 0.7542, 0.643], ["I", "2i", 0.2448, 0.4982, 0.0061], ["I", "2i", 0.3881, 0.9748, 0.2374]], "relaxed_in": "r²SCAN+U (U = 1 eV on Np)", "starting_structure": "a calculated one from the Alexandria database"}, "ground_state": {"method": "r²SCAN+U", "program": "dft", "energy_above_hull_meV_per_atom": 28, "magnetic_order": "ferromagnetic", "kind_of_order_is_decided_in_this_method": false}, "notes_on_the_results": {"notes": ["Part of Tl 6p lies far down, among the s bands, which pull its lower mark down to −12.6 eV, and can pull its centre too, which comes out at −4.23 eV, so neither is given as a value.", "Part of Np 6d lies far down, among the s bands, which pull its lower mark down to −12.5 eV, and can pull its centre too, which comes out at −4.06 eV, so neither is given as a value.", "Within 1.5 eV of the Fermi level the density of states, per eV and atom and averaged over about 0.1 eV, is highest (1.97) at −1.40 eV. Within 1.5 eV of the Fermi level it is lowest (0.046) at −0.45 eV.", "The remaining notes are on the crystal's structure and ground state.", "The magnetic order is undecided, since the states that were compared may fill their orbitals differently.", "The electrons with a U may settle in several states, and this is the lowest that a search found in this cell.", "The crystal comes out as a metal with its U, which suits insulators: a U favours moments, and an order of charges or orbitals that would open a gap can be missed."]}, "run_times": {"this_property": ["r²SCAN+U single point with density of states (12 atoms, 120 k-points, 616-point k-mesh for the density of states, spin-polarised): 6.4 min on 16 vCPUs (Intel Xeon)."]}}